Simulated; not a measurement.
{"formula": "Mg2Ag4Ga", "space_group": "P1", "property": "orbital make-up of the electronic states", "method": {"name": "r²SCAN, with Löwdin's projections of the states", "program": "our DFT code", "known_error": "In our tests on 61 crystals, our DFT code and VASP agreed within 0.05 eV on a centre and 1 point on a share nine times in ten, but another choice of orbitals often changes a share by 10 to 60% of itself, and typically moves a centre by 0.1 eV, or by 0.3 for an early metal's d and 0.7 for a metal's p."}, "notes": ["Our DFT code projects the states on free atoms' orbitals, made orthogonal by Löwdin's method, and our own script averages over energy, so counts and shares are approximate.", "A shell's centre is the mean energy of the middle 80% of its filled states, over all its element's atoms, and its marks are the means around their 10% and 90% points. Its count includes its share of the bonds, so a formally empty shell has one too.", "Energies are from the Fermi level, and states are counted down to −12 eV, or −17 for Ga 4s and Ga 4p. A shell may have gaps between its marks, so its centre is a mean and needn't be a level. Weight in a distant band can pull a mark far out, and the centre too.", "Densities of states are of both spins, and are converged to about 5%, except beside narrow peaks and in dips. Those at the Fermi level are averaged over about 0.1 eV, so beside a steep edge they take in its tail."], "caution": "Some of these results are doubtful; see the notes after them.", "values": {"filled_shells": {"Ag 4d": {"electrons_per_atom": 9.8, "centre_eV": -5.24, "lower_mark_eV": -6.3, "upper_mark_eV": -4.1}, "Ga 4s": {"electrons_per_atom": 1.6, "centre_eV": -6.4, "lower_mark_eV": -8.8, "upper_mark_eV": -1.5}, "Ga 4p": {"electrons_per_atom": 3.0, "centre_eV": -3.1, "lower_mark_eV": -6.4, "upper_mark_eV": -0.5}}, "states_at_the_fermi_level_per_eV_per_atom": 0.27, "mean_states_per_eV_per_atom_in_ranges_from_the_fermi_level": {"−1.5 to 0 eV": 0.3, "−0.3 to 0 eV": 0.28, "0 to 0.3 eV": 0.26, "0 to 1.5 eV": 0.26}, "shares_at_the_fermi_level_percent": {"Ga 4p": 28, "Ag 4d": 8, "Ga 4s": 5, "the rest": 59}, "states_at_the_fermi_level_per_eV_per_atom_of_its_element": {"Ag 4d": 0.039, "Ga 4s": 0.085, "Ga 4p": 0.53}}, "structure": {"cell": {"a": 5.827, "b": 7.071, "c": 7.12, "alpha": 118.76, "beta": 89.15, "gamma": 103.21}, "sites": [["Mg", "1a", 0, 0, 0], ["Mg", "1a", 0.0553, 0.1267, 0.4853], ["Mg", "1a", 0.1829, 0.6745, 0.1319], ["Mg", "1a", 0.5571, 0.1197, 0.4658], ["Ag", "1a", 0.2367, 0.8174, 0.5827], ["Ag", "1a", 0.3532, 0.3981, 0.3125], ["Ag", "1a", 0.3358, 0.2761, 0.8724], ["Ag", "1a", 0.4947, 0.0024, 0.0257], ["Ag", "1a", 0.7294, 0.8079, 0.5697], ["Ag", "1a", 0.6955, 0.7063, 0.1301], ["Ag", "1a", 0.8199, 0.2658, 0.883], ["Ag", "1a", 0.918, 0.5455, 0.7165], ["Ga", "1a", 0.4348, 0.5745, 0.741], ["Ga", "1a", 0.8546, 0.411, 0.3014]], "relaxed_in": "r²SCAN", "starting_structure": "a calculated one from the Alexandria database"}, "ground_state": {"method": "r²SCAN", "program": "our DFT code", "energy_above_hull_meV_per_atom": 45, "magnetic_order": "none"}, "notes_on_the_results": {"notes": ["Within 1.5 eV of the Fermi level the density of states, per eV and atom and averaged over about 0.1 eV, is highest (0.32) at −0.85 eV. Within 1.5 eV of the Fermi level it is lowest (0.23) at the upper end of that range.", "The rest of the states lies in shells that aren't named, such as most elements' outer s, or in no orbital, as between the atoms. At the Fermi level it is so large that the named shells are a poor description. Most metals' empty p shells aren't projected on, so their neighbours' counts and shares take in part of that weight."]}, "run_times": {"this_property": ["Our DFT code, r²SCAN single point with density of states (14 atoms, 252 k-points, 1,452-point k-mesh for the density of states): 5.1 min on 16 vCPUs (Intel Xeon)."]}}